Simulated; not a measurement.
{"formula": "BiGe4Te5", "space_group": "Immm", "property": "optical response and colour of a metal", "method": {"name": "r²SCAN+rVV10", "program": "dft", "known_error": "In our tests on 21 metals, its reflectance near 633 nm missed the measured one by 4 percentage points in the median, but by 19 to 28 in copper, TiN and AuAl₂, and in an earlier test by 38 in VN."}, "notes": ["The spectrum is that of independent particles, without local fields or spin–orbit coupling. The free electrons' damping isn't calculated, but taken as 0.1 eV. The transitions between bands are smeared by 0.1 eV, and their lifetimes, which would smooth peaks and dips, are left out.", "A reflectance is a flat surface's at normal incidence, and the colour is that of its mirror reflection in daylight. They and ε are means over polarisations. The film is free-standing and has that mean ε, and the sunlight is AM1.5G. The sphere is far smaller than the wavelength, and a value for a range is a mean over photon energy.", "The lowest plasmon is taken as the first energy at which ε₁ rises through zero with an ε₂ under 2, or under 5 if that zero is sharp. The strongest peak of energy loss can lie far higher."], "structure": {"cell": {"a": 4.155, "b": 6.024, "c": 22.008}, "sites": [["Bi", "2a", 0, 0, 0], ["Ge", "4i", 0, 0, 0.2031], ["Ge", "4i", 0, 0, 0.3963], ["Te", "2d", 0.5, 0, 0.5], ["Te", "4j", 0.5, 0, 0.1104], ["Te", "4j", 0.5, 0, 0.3028]], "relaxed_in": "r²SCAN+rVV10", "starting_structure": "a calculated one from the Alexandria database"}, "values": {"unscreened_plasma_energy_of_free_electrons_eV": 4.26, "least_unscreened_plasma_energy_over_polarisations_eV": 3.93, "polarisation_of_plasmon_and_onset": "along c", "lowest_plasmon_eV": 5.92, "interband_onset_eV": null, "reflectance_percent": {"450 nm": 82, "550 nm": 80, "633 nm": 80, "650 nm": 80}, "permittivity_at_633_nm": {"ε1": -33, "ε2": 37}, "interband_ε2": {"0.5 eV": 68, "0.75 eV": 56, "1 eV": 49, "1.25 eV": 91, "1.5 eV": 91, "2 eV": 36, "3 eV": 8.9, "5 eV": 1.4}, "plasmonic_quality_−ε1/ε2_at_633_nm": 0.89, "colour_CIELAB": {"L*": 92, "a*": 0, "b*": -2, "C*": 2}, "sunlight_absorbed_by_an_opaque_piece_percent": 23, "daylight_through_a_10_nm_film_percent": 9, "width_of_hyperbolic_range_eV": 0.0, "absorption_of_a_small_sphere_in_water_um2_per_um3": {"400 to 700 nm": 5.9, "700 to 1350 nm": 1.6}, "mean_interband_ε2_from_800_to_2500_nm": 71}, "ground_state": {"method": "r²SCAN+rVV10", "program": "dft", "energy_above_hull_meV_per_atom": 121, "magnetic_order": "none"}, "notes_on_the_results": {"notes": ["The free electrons' plasma energy is 4.26 eV (3.9 along a, 4.0 along b and 4.8 along c). The plasmon is given for light polarised along c, where the crystal conducts best. That polarisation's ε₁ first rises through zero at 0.99 eV, but with an ε₂ of 49 that is too damped to count as a plasmon. The lowest zero that is sharp, or has little loss, is the plasmon at 5.92 eV. By axis, the lowest plasmons are: 5.64 eV (a zero at 0.45 eV is too damped) along a, 5.73 eV (a zero at 0.66 eV is too damped) along b and 5.92 eV (a zero at 0.99 eV is too damped) along c.", "Up to 8 eV, the mean ε₂ of the transitions between bands has local peaks of 102 at 1.4 eV and 7.0 at 6.8 eV. For light polarised along c, the ε₂ of the transitions between bands is already over 1 at 0.3 eV, the lowest energy that is looked at, so no onset is given. A clear window, in which it stays under 1 just above the plasmon, is looked for only where the plasmon lies under 5 eV.", "The absorption of a small sphere of it in water has no strong, clear peak between 0.5 and 5 eV, but rises to 338 μm² per μm³ by 5 eV. The sphere's plasmon needs ε₁ near −3.5 and a small ε₂.", "From 0.46 eV to 0.99 eV, ε₁ is negative for one polarisation and positive for another, and that is the widest of several such stretches. But to count as hyperbolic it has to be larger in size than ε₂ in both, and no such range is 0.05 eV wide. Within that stretch it comes nearest at 0.80 eV, where ε is 38 + 52i along a, 21 + 33i along b and −41 + 77i along c.", "The remaining notes are on the crystal's structure and ground state.", "Spin–orbit coupling takes the ground state's density of states at the Fermi level from 0.37 to 0.21 per eV per atom."]}, "run_times": {"this_property": ["r²SCAN+rVV10 single point with independent-particle optics (10 atoms, 288 k-points, 76 empty bands): 9.3 min on 16 vCPUs (AMD EPYC)."]}}